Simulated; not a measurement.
{"subject": "Segregation of C in place of Si to the coincidence interface of Si-terminated CoSi2(111) with Ti(0001)", "series": ["Guests in place of Si at the coincidence interface of Si-terminated CoSi2(111) with Ti(0001), in which the guest changes", "C in place of Si at the interfaces of CoSi2 (fluorite), in which the other material or the faces that meet changes"], "method": "Plane-wave PAW r²SCAN, at a cutoff of 510 eV, with no spin–orbit coupling, zero-point energy or entropy. The periodic cell has 153 sites and one guest for every 0.86 nm² of the interface, 9.9 Å from its images. Its size is fixed, and its second interface, whose atoms are held, is 15.2 Å away across the CoSi2. The learned potential PET-MAD proposed forms at the interface from 46 starts. r²SCAN relaxed 4 of those forms, mostly the likeliest to be lowest. The perfect crystal, in a cell of 96 sites, was searched likewise. Throughout, the perfect crystal included, the guest replaces one Si atom. It may prefer another sort of site, which isn't compared here. A guest beside a vacancy wasn't tried, and a large one may lie lower there. Nor was it tried on the sites of the Ti or inside that, where it may lie lower. Relaxations ran to 0.015 eV/Å, looser than the program's default, on 4 k-points with a Gaussian smearing of 0.25 eV. Each energy is a single point on 30 k-points, at a smearing of 0.15 eV, with a search for lower electronic states, extrapolated to no smearing. In those the program solves a few k-points and interpolates to the rest, which isn't its default, and the search's trials take a coarser mesh. The other cells' meshes are about as dense. The other methods are such single points on r²SCAN's lowest structures, scaled to their own volume of CoSi2: PBEsol (390 eV, lengths × 0.9993) and RPBE (390 eV, lengths × 1.0144). Neighbours are an element's atoms up to 1.25 times as far as its nearest. A Bader charge is left out where the program warned that the basins are ill-defined. A segregation energy is a form's energy less that of the guest's lowest form in the perfect crystal, so a negative one means that the interface binds it. Whether the guest would dissolve or precipitate isn't tested.", "known_errors": "In our tests on 6 cases at interfaces, twice the area moved the lowest segregation energy by 0.04 eV on average (8% of the mean size, and at most 0.11 eV), and the change in the work of separation by 0.07 eV on average (8% of the mean size, and at most 0.18 eV). Harder searches on other potentials found a form over 0.05 eV lower, in the bulk or at the interface, in none of 20 random cases, and on the faces in 4 of 20. None of those tests had a compound wire or SiO2. ", "lab_check": "Too few measurements could be compared to pass or fail our segregation energies at interfaces. Against the only one, a loosely measured enthalpy at Al's interface with Al₂O₃, r²SCAN bound the guest too weakly, by 57% of the measured size.", "clean_interface": {"method": "r²SCAN", "surface_cells_of_wire_and_partner": [7, 12], "angle_between_their_shortest_lattice_vectors_deg": 10.9, "wire_strain_percent": 0, "partner_principal_strains_percent": [-2.2, -2.2], "wire_thickness_A": 15.2, "partner_thickness_A": 9.3, "wire_atoms_in_a_full_layer": 21, "wire_atoms_added_at_the_interface": 0, "wires_outer_layers": [{"atoms": 21, "spacing_from_the_partners_first_layer_A": 2.54}], "pairs_across_the_interface": {"Co-Ti": {"shortest_A": 2.64, "within_3.43_A": {"pairs_per_nm2": 22.2, "mean_A": 2.83}}, "Si-Ti": {"shortest_A": 2.46, "within_3.25_A": {"pairs_per_nm2": 37.4, "mean_A": 2.69}}}, "a_layer_of_the_wire": "It has 3 planes, over which its values are means. The outermost plane is 1.81 Å from the partner's first layer.", "work_of_separation_J_m2": 4.07, "work_of_parting_one_layer_within_the_wire_J_m2": 3.36, "partner": "Every layer of it has distorted, by 0.51 to 0.93 Å.", "doubts": ["Some of these results are doubtful; see the notes after them."], "found_by": "learned potentials' searches over translations and the number of the wire's formula units, with the lowest forms relaxed in r²SCAN. The orientation and termination were chosen, and the interface was kept sharp.", "notes_on_the_results": {"doubts": ["It has an electronic state 0.18 eV a cell below the one in which it was relaxed."]}}, "doubts": ["Some of these results are doubtful; see the notes after them."], "in_the_perfect_crystal": [{"form": "in place of Si", "r²SCAN": {"site_without_the_guest": {"neighbours": "4 Co at a mean 2.30 Å and 6 Si at a mean 2.66 Å", "Voronoi_volume_A3": 13.5}, "guest_off_that_site_A": 0.5, "guest_to_neighbours_A": {"Co": [1.9, 1.95, 1.96, 1.96], "Si": [2.38, 2.38, 2.39]}, "guest_Voronoi_volume_A3": 10.0, "largest_move_of_the_host_A": 0.6, "guest_Bader_charge_e": -0.94}}], "at_the_interface": [{"form": "in place of Si, 0.6 Å from the plane, towards the Ti", "such_places_per_nm2": 3.5, "r²SCAN": {"site_without_the_guest": {"neighbours": "3 Co at a mean 2.27 Å, 4 Ti at a mean 2.67 Å and 3 Si at a mean 2.66 Å", "Voronoi_volume_A3": 12.9}, "guest_off_that_site_A": 1.49, "guest_to_neighbours_A": {"Ti": [2.01, 2.02, 2.06, 2.16, 2.29], "Co": [2.35]}, "guest_Voronoi_volume_A3": 10.3, "largest_move_of_the_host_A": 0.76, "guest_Bader_charge_e": -1.88, "segregation_energy_eV": -2.64}}, {"form": "in place of Si, 0.9 Å from the plane", "such_places_per_nm2": 3.5, "r²SCAN": {"site_without_the_guest": {"neighbours": "3 Co at a mean 2.27 Å, 4 Ti at a mean 2.69 Å and 3 Si at a mean 2.64 Å", "Voronoi_volume_A3": 13.2}, "guest_to_neighbours_A": {"Co": [2.04, 2.04, 2.14], "Ti": [2.11, 2.12, 2.19], "Si": [2.56, 2.66, 2.74]}, "guest_Voronoi_volume_A3": 9.5, "largest_move_of_the_host_A": 1.12, "guest_Bader_charge_e": -1.38, "segregation_energy_eV": -2.03}}, {"form": "in place of Si, 0.8 Å from the plane (the tightest site)", "such_places_per_nm2": 1.17, "r²SCAN": {"site_without_the_guest": {"neighbours": "3 Co at a mean 2.28 Å, 4 Ti at a mean 2.64 Å and 3 Si at a mean 2.67 Å", "Voronoi_volume_A3": 12.6}, "guest_to_neighbours_A": {"Ti": [2.11, 2.14, 2.14], "Co": [2.12, 2.17, 2.21], "Si": [2.8, 2.85, 2.87]}, "guest_Voronoi_volume_A3": 10.1, "largest_move_of_the_host_A": 0.54, "guest_Bader_charge_e": -1.45, "segregation_energy_eV": -1.56}}, {"form": "in place of Si, 2.4 Å from the plane (the roomiest site)", "such_places_per_nm2": 3.5, "r²SCAN": {"site_without_the_guest": {"neighbours": "4 Co at a mean 2.34 Å and 6 Si at a mean 2.60 Å", "Voronoi_volume_A3": 13.2}, "guest_off_that_site_A": 0.61, "guest_to_neighbours_A": {"Co": [1.95, 1.99, 2.03, 2.04], "Si": [2.13, 2.17, 2.45]}, "guest_Voronoi_volume_A3": 9.7, "largest_move_of_the_host_A": 0.7, "guest_Bader_charge_e": -1.25, "segregation_energy_eV": 0.01}}], "lowest_form": {"segregation_energy_eV": {"r²SCAN": -2.64, "PBEsol": -2.21, "RPBE": -2.32}, "agreement": "The methods agree on the sign. In r²SCAN, PBEsol and RPBE the interface binds the guest. They span 0.43 eV, or 16% of the largest."}, "cohesion": {"method": "The cell is parted between its two materials by 13 Å of vacuum, with a dipole correction, and relaxed. The change in the work of separation is the guest's energy on the faces less that in its lowest form at the interface (Rice and Wang's measure), so a positive one strengthens it and a negative one embrittles it. This is ideal brittle parting, with no plasticity, and it matters only as far as the guest gathers there. r²SCAN relaxed 7 of the potential's forms on the faces. The two materials stay joined at the cell's second interface.", "lab_check": "This sort missed its lab check, of the sign of a guest's effect on adhesion. With the guest in the lowest form that counted on either face, r²SCAN (in some cases r²SCAN+rVV10) had the right sign in 12 of 13 cases where it lowers a measured adhesion, and in 6 of 11 where it raises one (3 of 11 before we found values on oxides' faces unsound, and stopped counting them). With the guest kept on the wire's face those were 9 of 13 and 9 of 11. Most of the measurements are loose, and a bare face can be far more reactive than a real one.", "doubts": ["Some of these results are doubtful; see the notes after them."], "with_the_guest_on_the_face_of_the_wire": {"form": "in place of Si, 0.4 Å beneath the outermost plane of the face of CoSi2, though open to the vacuum", "r²SCAN": {"site_without_the_guest": {"neighbours": "3 Co at a mean 2.27 Å and 3 Si at a mean 2.59 Å"}, "guest_off_that_site_A": 0.54, "guest_to_neighbours_A": {"Co": [1.84, 1.92, 1.94], "Si": [2.23, 2.27]}, "largest_move_of_the_host_A": 0.49, "guest_Bader_charge_e": -0.98, "change_in_work_function_eV": -0.03, "segregation_energy_eV": -0.86}, "change_in_work_of_separation_eV_per_guest": {"r²SCAN": 1.78, "PBEsol": 1.47, "RPBE": 1.52}}, "with_the_guest_on_the_face_of_the_other_material": {"form": "in the outermost plane of the face of Ti, with one Si site left empty on the other face", "r²SCAN": {"site_without_the_guest": {"neighbours": "3 Co at a mean 2.27 Å and 3 Si at a mean 2.59 Å"}, "guest_to_neighbours_A": {"Ti": [2.04, 2.04, 2.11, 2.14, 2.2]}, "largest_move_of_the_host_A": 1.3, "change_in_work_function_eV": -0.2}}, "notes_on_the_results": {"doubts": ["A form on the faces that relaxed about 0.7 eV lower isn't counted, since in it the guest has sunk into the other material, or displaced one of its atoms.", "In r²SCAN, PBEsol and RPBE, on the faces, the cell without the guest is magnetic, and the guest can change its moments.", "The clean CoSi2 parts more easily within itself, so this isn't where the joint would break, and its own atoms may also gain by staying on the other face."]}}, "structure": {"about": "The lowest form at the interface, relaxed in r²SCAN, in Å, from the guest outwards. The interface is normal to z.", "cell": [[9.396, 3.255, 0.0], [-7.517, 6.51, 0.0], [0.0, 0.0, 24.549]], "atoms": "C 0.00 0.00 0.00; Ti 1.77 -0.69 -0.67; Ti -1.87 0.04 0.76; Ti 0.55 1.97 -0.16; Ti -0.33 -2.08 0.45; Ti 0.44 0.25 2.23; Co -1.13 0.89 -1.86; Co 0.61 -2.38 -2.11; Si -1.21 -1.22 -2.94; Si -3.11 -0.16 -1.49; Co 2.47 0.96 -2.22; Ti 3.35 1.17 0.58; Si 0.62 2.02 -2.97; Ti -1.64 -1.97 2.74; Ti -3.06 2.19 0.02; Ti -0.94 2.76 2.38; Si -1.26 3.24 -1.44; Ti 2.12 -3.01 1.26; Si -1.35 -3.42 -1.54; Ti 2.95 -0.51 2.63; Ti 1.84 2.74 2.36; Ti -3.29 -2.37 0.34; Si 2.48 -1.25 -3.08; Si 2.63 2.99 -1.43; Ti -2.99 1.16 2.80; Si 2.52 -3.30 -1.34; Co -3.15 -2.30 -2.24; Ti 1.25 -2.57 3.55; Si -1.24 0.93 -4.35; Si 4.36 -0.09 -1.56; Si -3.07 2.01 -2.91; Co 0.67 4.15 -2.06; Ti 4.45 -1.67 0.44; Ti -4.82 0.27 0.44; Ti -1.41 -0.09 4.66; Si 0.61 -2.32 -4.46; Ti -0.50 -4.38 2.53; Ti 0.41 2.00 4.80; Ti -4.33 -1.14 2.71; Si 2.48 0.94 -4.51; Ti 1.28 -0.67 5.17; Co 4.38 -2.30 -2.16; Co -4.96 1.01 -2.07; Co -1.26 -1.20 -5.22; Co 0.58 2.03 -5.24; Ti 4.09 -2.74 3.04; Ti 3.22 1.48 4.61; Si -5.02 -1.19 -2.99; Si -3.15 -2.30 -4.53; Co 2.48 -1.23 -5.30; Si 0.60 -0.13 -6.03; Ti -0.61 -2.90 5.33; Si 0.62 4.19 -4.43; Ti 5.66 -0.55 2.71; Ti -2.29 2.75 5.20; Co -3.11 2.01 -5.18; Ti -5.55 1.29 2.93; Ti -3.28 -2.21 5.06; Si 4.36 -2.30 -4.48; Si -5.02 0.96 -4.44; Si -3.15 -0.13 -6.02; Ti 4.21 -1.13 5.32; Ti -4.29 0.43 5.37; Si -1.28 3.12 -6.01; Si -1.27 -3.38 -6.01; Si 6.27 -1.24 -2.99; Ti -0.16 0.59 7.16; Si 2.46 3.12 -6.01; Ti -7.02 1.88 -0.23; Si 2.50 -3.42 -6.01; Co -5.03 -1.20 -5.26; Ti 2.40 -3.36 6.12; Ti 7.21 -1.72 0.53; Si 4.37 -0.13 -6.03; Ti -1.97 -1.37 7.32; Si -1.29 -1.21 -7.54; Si -6.87 2.00 -2.98; Ti 2.16 2.17 7.16; Si 0.58 2.04 -7.55; Ti -0.37 3.39 7.16; Ti 2.60 -0.44 7.51; Si 2.47 -1.22 -7.58; Ti -2.64 1.51 7.51; Co 6.25 -1.22 -5.24; Co 0.59 -0.13 -8.32; Si -3.17 2.03 -7.52; Ti 0.62 -2.25 8.11; Ti 7.10 -1.87 4.59; Ti -7.08 0.84 5.06; Ti -4.63 -1.68 7.32; Co -3.17 -0.13 -8.32; Co -6.91 2.02 -5.23; Co -1.30 3.12 -8.31; Co -1.29 -3.38 -8.32; Si -5.05 -1.22 -7.56; Co 2.46 3.13 -8.31; Si -1.30 0.96 -9.08; Co 2.47 -3.40 -8.31; Si 0.59 -2.30 -9.08; Co 4.35 -0.13 -8.33; Si 2.47 0.96 -9.09; Si 0.70 -0.09 9.45; Ti 4.30 -2.38 8.11; Ti -5.17 1.01 8.11; Ti 6.36 -0.57 7.32; Si 6.23 -1.21 -7.55; Si -3.17 -2.29 -9.12; Si -3.22 -0.21 9.39; Si -1.38 2.98 9.45; Si 0.58 4.22 -9.08; Si -1.40 -3.33 9.39; Co -1.26 -1.15 9.98; Co 0.54 2.05 9.99; Si 2.32 3.25 9.45; Si 4.34 -2.30 -9.08; Si 2.42 -3.38 9.48; Si 4.38 -0.09 9.39; Si -5.06 0.95 -9.08; Si -6.93 2.04 -7.54; Co 2.52 -1.24 10.08; Si 0.57 -0.11 -10.62; Co -3.29 1.98 10.08; Ti -7.72 1.82 7.51; Co 0.52 -4.36 10.08; Si -1.34 0.96 10.90; Si -3.19 -0.13 -10.62; Si -1.31 3.12 -10.61; Si 0.57 -2.23 10.93; Si 2.43 0.96 10.90; Si -1.32 -3.38 -10.62; Co -5.18 -1.17 9.98; Si 2.43 3.12 -10.61; Si 2.45 -3.38 -10.61; Si 4.33 -0.12 -10.63; Co -1.31 0.96 -11.39; Si -3.21 -2.29 10.83; Co 0.56 -2.28 -11.38; Co 2.44 0.97 -11.39; Si 0.54 4.23 10.90; Co 6.20 -1.30 9.98; Si 4.34 -2.34 10.93; Co -3.20 -2.29 -11.46; Si -5.16 0.95 10.93; Co 0.55 4.21 -11.39; Si -1.31 -1.20 -12.19; Si 0.56 2.05 -12.19; Co 4.34 -2.30 -11.38; Si 2.46 -1.21 -12.15; Co -5.09 0.94 -11.38; Si -3.21 2.02 -12.14; Si -5.09 -1.21 -12.19; Si 6.20 -1.22 -12.19; Si -6.97 2.06 -12.14"}, "notes_on_the_results": {"doubts": ["In r²SCAN, at the interface, the cell without the guest is magnetic, which may be an artefact."]}, "run_times": ["relaxations with the learned potential PET-MAD, which propose the guest's sites, 3 runs (96 to 153 atoms): 161 to 366 s each on 16 vCPUs (Intel Xeon).", "r²SCAN relaxation, 16 runs (96 to 153 atoms): 70 to 1,951 s each on 8 vCPUs (AMD EPYC, Intel Xeon).", "r²SCAN single point, with a search for lower electronic states, in the DFT code, 2 runs (96 atoms): 477 to 619 s each on 8 vCPUs (AMD EPYC).", "PBEsol stresses of the perfect crystal, for its lattice, in the DFT code (3 atoms): 6 s on 16 vCPUs (AMD EPYC).", "PBEsol single point, with a search for lower electronic states, in the DFT code, 2 runs (96 atoms): 176 to 305 s each on 8 vCPUs (AMD EPYC, Intel Xeon).", "RPBE stresses of the perfect crystal, for its lattice, in the DFT code (3 atoms): 6 s on 16 vCPUs (AMD EPYC).", "RPBE single point, with a search for lower electronic states, in the DFT code, 2 runs (96 atoms): 157 to 163 s each on 8 vCPUs (AMD EPYC).", "r²SCAN single point, with a search for lower electronic states, in the DFT code (153 atoms): 7,226 s on 16 vCPUs (AMD EPYC).", "r²SCAN single point, with a search for lower electronic states, in the DFT code, 4 runs (153 atoms): 2,755 to 6,965 s each on 32 vCPUs (Intel Xeon).", "PBEsol single point, with a search for lower electronic states, in the DFT code, 3 runs (153 atoms): 22 to 46 s each on one H100.", "PBEsol single point, with a search for lower electronic states, in the DFT code, 2 runs (153 atoms): 17 to 31 s each on one H200.", "RPBE single point, with a search for lower electronic states, in the DFT code, 3 runs (153 atoms): 33 to 47 s each on one H100.", "RPBE single point, with a search for lower electronic states, in the DFT code, 2 runs (153 atoms): 24 to 29 s each on one H200.", "r²SCAN relaxation (153 atoms): 25 s on one H200.", "r²SCAN relaxation, 12 runs (153 atoms): 33 to 108 s each on one H100.", "r²SCAN single point, with a search for lower electronic states, in the DFT code (153 atoms): 63 s on one H200.", "r²SCAN single point, with a search for lower electronic states, in the DFT code, 3 runs (153 atoms): 69 to 466 s each on one H100."]}